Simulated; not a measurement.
{"formula": "Na2Lu(CO3)2F", "space_group": "C2/c", "property": "orbital make-up of the electronic states", "method": {"name": "r²SCAN, with Löwdin's projections of the states", "program": "our DFT code", "known_error": "In our tests on 61 crystals, our DFT code and VASP agreed within 0.05 eV on a centre and 1 point on a share nine times in ten, but another choice of orbitals often changes a share by 10 to 60% of itself, and typically moves a centre by 0.1 eV, or by 0.3 for an early metal's d and 0.7 for a metal's p."}, "notes": ["Our DFT code projects the states on free atoms' orbitals, made orthogonal by Löwdin's method, and our own script averages over energy, so counts and shares are approximate.", "A shell's centre is the mean energy of the middle 80% of its filled states, over all its element's atoms, and its marks are the means around their 10% and 90% points. Its count includes its share of the bonds, so a formally empty shell has one too.", "What a shell has below the lowest energy that is counted, as in the 2s bands of N, O and F, is left out, so its count can be short.", "Energies are from the valence-band top, and states are counted down to −12 eV. A shell may have gaps between its marks, so its centre is a mean and needn't be a level. Weight in a distant band can pull a mark far out, and the centre too.", "The shares of the highest filled and the lowest empty state are means over any states that are degenerate with them. Those within 0.3 eV can differ, since a flatter band nearby can outweigh that state.", "The rest of the states lies in shells that aren't named, such as most elements' outer s, or in no orbital, as between the atoms. Most metals' empty p shells aren't projected on, so their neighbours' counts and shares take in part of that weight.", "The d shell of Lu is wide enough to take in part of the neighbours' states, so its weight in the filled states can be too high.", "r²SCAN puts Lu's filled 4f levels too high, so their centre is too shallow.", "These states are calculated without spin–orbit coupling, which would split Lu 4f.", "The remaining notes are on the crystal's structure and ground state.", "The gap in r²SCAN is typically 20 to 30% too narrow, by our tests."], "structure": {"cell": {"a": 17.279, "b": 6.033, "c": 11.196, "beta": 92.83}, "sites": [["Na", "8f", 0.1111, 0.0928, 0.3793], ["Na", "8f", 0.2557, 0.0938, 0.1367], ["Lu", "8f", 0.06, 0.3418, 0.6276], ["C", "8f", 0.0604, 0.2055, 0.1151], ["C", "8f", 0.2077, 0.4176, 0.5819], ["O", "8f", 0.0048, 0.3204, 0.0627], ["O", "8f", 0.075, 0.0096, 0.0824], ["O", "8f", 0.0993, 0.3035, 0.2], ["O", "8f", 0.1529, 0.419, 0.497], ["O", "8f", 0.1932, 0.304, 0.6766], ["O", "8f", 0.2309, 0.0274, 0.9282], ["F", "8f", 0.0586, 0.2523, 0.8185]], "relaxed_in": "r²SCAN", "starting_structure": "a measured one from the Crystallography Open Database"}, "values": {"filled_shells": {"Lu 5d": {"electrons_per_atom": 1.1, "centre_eV": -4.09, "lower_mark_eV": -7.3, "upper_mark_eV": -1.1}, "Lu 4f": {"electrons_per_atom": 14.0, "centre_eV": -2.11, "lower_mark_eV": -2.5, "upper_mark_eV": -1.7}, "C 2p": {"electrons_per_atom": 1.4, "centre_eV": -5.92, "lower_mark_eV": -6.7, "upper_mark_eV": -4.9}, "O 2p": {"electrons_per_atom": 4.8, "centre_eV": -3.04, "lower_mark_eV": -7.0, "upper_mark_eV": -0.6}, "F 2p": {"electrons_per_atom": 5.6, "centre_eV": -3.75, "lower_mark_eV": -4.4, "upper_mark_eV": -2.4}}, "shares_within_0.3_eV_of_the_valence_band_top_percent": {"O 2p": 95, "Lu 5d": 2, "Lu 4f": 2, "the rest": 1}, "shares_within_0.3_eV_of_the_conduction_band_bottom_percent": {"C 2p": 40, "Lu 5d": 27, "O 2p": 21, "F 2p": 1, "the rest": 10}, "shares_of_the_highest_filled_state_percent": {"O 2p": 95, "Lu 5d": 2, "Lu 4f": 1, "the rest": 1}, "shares_of_the_lowest_empty_state_percent": {"C 2p": 43, "Lu 5d": 32, "O 2p": 20, "F 2p": 2, "the rest": 4}}, "ground_state": {"method": "r²SCAN", "program": "our DFT code", "energy_above_hull_meV_per_atom": 16, "magnetic_order": "none"}, "run_times": {"this_property": ["Our DFT code, r²SCAN single point with density of states (48 atoms, 75 k-points, 500-point k-mesh for the density of states): 3.8 min on 16 vCPUs (AMD EPYC)."]}}